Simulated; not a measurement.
{"formula": "AgSbOSe", "space_group": "P4/nmm", "property": "Bader charges", "method": {"name": "r²SCAN, with Bader's analysis of the density", "program": "our DFT code", "known_error": "In our tests on over 100 crystals, our DFT code's and VASP's mean charges of an element differed by 0.01 e in the median, and by about 0.3 e at most, in perchlorates, where our DFT code's match a calculation with all the electrons."}, "notes": ["A Bader charge is not an oxidation state: in a salt it's usually smaller, and in an alloy it also counts how the atoms share the space.", "Our own script averages the atoms' charges, and gives any maximum of the density on a bond between two like atoms of a non-metal or metalloid to those atoms.", "The values leave out spin–orbit coupling.", "The remaining notes are on the crystal's structure and ground state.", "r²SCAN puts Cu's and Ag's filled d levels too high, so such a compound's gap is typically 0.6 to 1.1 eV too narrow, and can close."], "values": {"mean_charges_e": {"Ag": 0.27, "Sb": 1.73, "O": -1.27, "Se": -0.74}, "mean_basin_volumes_Å3": {"Ag": 17.7, "Sb": 17.8, "O": 12.1, "Se": 24.9}}, "structure": {"origin_choice": 2, "cell": {"a": 3.901, "c": 9.513}, "sites": [["Ag", "2a", 0.75, 0.25, 0], ["Sb", "2c", 0.25, 0.25, 0.3752], ["O", "2b", 0.75, 0.25, 0.5], ["Se", "2c", 0.25, 0.25, 0.7923]], "relaxed_in": "r²SCAN", "starting_structure": "a calculated one from the Open Quantum Materials Database"}, "ground_state": {"method": "r²SCAN", "program": "our DFT code", "energy_above_hull_meV_per_atom": 121, "magnetic_order": "none"}, "run_times": {"this_property": ["Our DFT code, r²SCAN single point with Bader charges (8 atoms, 256 k-points): 11 s on 4 vCPUs (AMD EPYC)."]}}